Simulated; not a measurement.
{"formula": "EuBi2O4I", "space_group": "P4/mmm", "property": "lattice thermal conductivity", "of": {"temperature_K": 300}, "method": {"name": "the phonons' Boltzmann equation with three-phonon, four-phonon and isotope scattering but none by spins, and wave-like tunnelling between branches, on forces from r²SCAN", "program": "The DFT code, phono3py 4.13 and FourPhonon 1.3, with our own scripts for the force constants", "known_error": "In our test of r²SCAN near 300 K on 44 crystals that are bonded in three dimensions, it lay typically 13% above single crystals' measured values and 50% above polycrystals', and one in ten was off by a factor of 2. None of those was a metal or a magnet, or held hydrogen."}, "notes": ["The conductivity is a mean over directions, for the perfect lattice as it is at 0 K, whether or not that survives to this temperature.", "The force constants were fitted to the forces in 48 randomly displaced supercells, with Born charges found by perturbation theory with PBEsol+U, on the crystal as relaxed in that, with a U of 8.8 eV on Eu.", "The strongest bonds set the cubic forces' share, which says little of a loosely held atom.", "The carriers' medians are weighted by the heat that each mode carries, and that of the free path needn't be the product of the other two. These medians follow whichever modes still carry the heat, so more scattering can raise them.", "The carriers' speed along a direction is only its part that way, and the figures that name no direction are of the mean.", "Branches are counted from the lowest at each wavevector.", "The phonons' mesh has 1,125 wavevectors, and a listed mode's share of the heat is that of all its equivalent wavevectors together. The modes nearest Γ also stand for the longer waves that the mesh misses, so their shares, and those of the lowest frequencies, depend on the mesh.", "Tunnelling between branches is in the conductivity, and is left out of the shares of the heat and of the medians.", "The heat capacity and the diffusivity too are the vibrations' alone.", "Wavevectors q are in the reciprocal axes of the conventional cell.", "The vibrations are calculated without spin–orbit coupling, which can shift them with such heavy atoms.", "The remaining notes are on the crystal's structure and ground state.", "r²SCAN puts Eu's filled 4f levels too high, which narrows the gap of a compound of divalent Eu or closes it, and its volume can be 5% too small. It also binds trivalent Eu too weakly, by about 0.6 eV for each Eu atom beyond its usual error, in our test against measurement.", "Beside the open 4f shell of trivalent Ce, Eu or Yb, the gap in r²SCAN usually opens at the 4f levels, and was 4 to 8 times too narrow in our tests on five oxides.", "With spin–orbit coupling a gap in r²SCAN is usually too narrow, so it needn't be nearer the real one than the gap without.", "r²SCAN can choose the wrong magnetic order, or give one to a crystal that really has none."], "caution": "The crystal's structure or ground state is in some doubt; see the notes after the results.", "structure": {"cell": {"a": 3.944, "c": 9.708}, "sites": [["Eu", "1a", 0, 0, 0], ["Bi", "2h", 0.5, 0.5, 0.2568], ["O", "4i", 0, 0.5, 0.1462], ["I", "1b", 0, 0, 0.5]], "relaxed_in": "r²SCAN", "starting_structure": "a measured one from the Crystallography Open Database"}, "values": {"conductivity_W_per_m_K": 6.5, "conductivity_by_axis_W_per_m_K": {"a": 9.0, "b": 9.0, "c": 1.4}, "isotopically_pure_conductivity_W_per_m_K": 6.5, "conductivity_in_100_nm_grains_W_per_m_K": 4.9, "conductivity_by_axis_within_one_100_nm_grain_W_per_m_K": {"a": 6.9, "b": 6.9, "c": 0.82}, "frequency_below_which_heat_is_carried_in_100_nm_grains_cm-1": {"50%": 74, "90%": 304}, "percent_of_heat_by_the_lowest_three_branches_in_100_nm_grains": 44, "lattice_thermal_diffusivity_mm2_per_s": 3.4, "isochoric_heat_capacity_MJ_per_m3_K": 1.91, "heat_carriers": {"median_free_path_nm": 20, "median_speed_km_per_s": 1.9, "median_lifetime_ps": 12, "percent_of_heat_capacity_that_carries_half_the_heat": 5.0}, "heat_carriers_along_the_best_direction": {"median_speed_km_per_s": 1.6, "median_lifetime_ps": 11, "percent_of_heat_capacity_that_carries_half_the_heat": 3.7}, "heat_carriers_along_the_worst_direction": {"median_speed_km_per_s": 1.5, "median_lifetime_ps": 40, "percent_of_heat_capacity_that_carries_half_the_heat": 0.14}, "frequency_below_which_heat_is_carried_cm-1": {"50%": 65, "90%": 280}, "percent_of_heat_by_frequency_cm-1": {"0 to 50": 38, "50 to 100": 41, "100 to 150": 7, "150 to 200": 2, "200 to 250": 1, "250 to 300": 4, "300 to 350": 5, "over 350": 3}, "percent_of_heat_by_branch": {"1": 14, "2": 23, "3": 17, "4": 6, "5": 6, "6": 5, "7 to 24": 28}, "modes_that_carry_the_most_heat": [{"branch": 2, "at": "q = (1/15, 0, 0)", "equivalent_wavevectors": 4, "frequency_cm-1": 16, "speed_km_per_s": 2.8, "lifetime_ps": 150, "percent_of_heat": 3.1}, {"branch": 3, "at": "q = (1/15, 0, 0)", "equivalent_wavevectors": 4, "frequency_cm-1": 24, "speed_km_per_s": 4.2, "lifetime_ps": 54, "percent_of_heat": 2.5}, {"branch": 1, "at": "q = (1/15, 0, 1/5)", "equivalent_wavevectors": 8, "frequency_cm-1": 19, "speed_km_per_s": 2.0, "lifetime_ps": 110, "percent_of_heat": 2.2}, {"branch": 3, "at": "q = (1/15, 1/15, 1/5)", "equivalent_wavevectors": 8, "frequency_cm-1": 40, "speed_km_per_s": 3.7, "lifetime_ps": 25, "percent_of_heat": 1.6}, {"branch": 3, "at": "q = (1/15, 1/15, 0)", "equivalent_wavevectors": 4, "frequency_cm-1": 37, "speed_km_per_s": 4.1, "lifetime_ps": 30, "percent_of_heat": 1.2}, {"branch": 2, "at": "q = (1/15, 0, 1/5)", "equivalent_wavevectors": 8, "frequency_cm-1": 20, "speed_km_per_s": 2.4, "lifetime_ps": 39, "percent_of_heat": 1.2}, {"branch": 2, "at": "q = (2/15, 1/15, 0)", "equivalent_wavevectors": 8, "frequency_cm-1": 30, "speed_km_per_s": 2.5, "lifetime_ps": 50, "percent_of_heat": 1.2}, {"branch": 2, "at": "q = (1/15, 1/15, 0)", "equivalent_wavevectors": 4, "frequency_cm-1": 17, "speed_km_per_s": 2.1, "lifetime_ps": 110, "percent_of_heat": 1.2}], "heat_capacity_weighted_anharmonic_linewidth_percent_of_frequency": 2.5, "cubic_forces_at_classical_thermal_displacements_percent_of_harmonic": 16, "four_phonon_percent_of_heat_carrying_phonons_scattering": 14, "tunnelling_percent_of_conductivity": 3}, "ground_state": {"method": "r²SCAN", "program": "dft", "energy_above_hull_meV_per_atom": 0, "magnetic_order": "antiferromagnetic"}, "notes_on_the_results": {"notes": ["The forces are those of the antiferromagnetic state that was calculated, at 0 K. Its spins then have less symmetry than the crystal, so the fit averages the force constants over their domains, and misses the harmonic forces by 1.9%. Heat that the spins carry is left out, and so is their scattering of phonons. That scattering would lower the lattice's part, above all where the spins are disordered. In our test at 300 K, MnF₂, MnO and MnTe, and NiO and Fe₂O₃ with a U, came out at 0.7 to 1.4 times their measured conductivities, but Cr₂O₃ at 3.4 times.", "The conductivity would be 30% higher without four-phonon scattering, and 3% lower in the relaxation-time approximation. The rise without four-phonon scattering is more than those collisions' share suggests, partly since it rests on modes with little other scattering, which are sampled coarsely.", "Our own correction for the longest sound waves, which phono3py's mesh samples poorly, gives 6% of the conductivity.", "The grains' walls are taken to scatter every phonon. The conductivity in grains includes 0.22 W/(m K) of tunnelling, which was calculated again with the walls' scattering added to the modes' widths. The values by axis within one grain include tunnelling.", "Tunnelling isn't calculated again for the mean values without four-phonon scattering and with one isotope of each element, but is held at 0.22 W/(m K).", "By the fitted force constants, the lowest optical mode at Γ is 55 cm⁻¹, moving the atoms mostly perpendicular to c, with 83% of its kinetic energy on I and 15% on Bi; and the lowest mode of the waves that double the cell, at Z, is 23 cm⁻¹, moving the atoms mostly perpendicular to c, with 68% of its kinetic energy on Bi and 24% on Eu. Under 40 cm⁻¹ the fit can be off by tens of cm⁻¹, and can hide a weak instability. A mode can be low because its atoms are heavy, so these shares needn't show which atom is held most loosely.", "A separate calculation of its harmonic spectrum, by frozen waves, found no imaginary mode at its own wavevectors.", "The remaining notes are on the crystal's structure and ground state.", "Its Eu has a moment of about 6 μB, which marks it as trivalent, or nearly so. The real trivalent ion has no moment in its ground state, since its orbital moment, which is left out here, cancels its spin. r²SCAN also puts its one empty majority-spin 4f level at or just above the Fermi level, which closes any real gap or makes it far too narrow."]}, "run_times": {"this_property": ["Drawing of randomly displaced supercells: 1 s on 4 vCPUs (AMD EPYC).", "r²SCAN single point, 52 runs (spin-polarised): from 22 s (48 atoms, 2×2×2 k-mesh) to 2.7 min (80 atoms, 18 k-points) on 16 vCPUs (AMD EPYC), summing to 46 min.", "PBEsol+U single point, 4 runs (16 atoms, spin-polarised): from 8 s (16 k-points, light settings) to 15 s (36 k-points) on 4 vCPUs (AMD EPYC), summing to 46 s.", "PBEsol+U search for the lowest filling of the orbitals, 2 runs (16 atoms, 8 k-points, spin-polarised, light settings): 7 to 43 s each on 4 vCPUs (AMD EPYC).", "PBEsol+U relaxation, 2 runs (16 atoms, spin-polarised): 12 s (126 k-points, 2 steps) and 16 s (36 k-points, 6 steps) on 16 vCPUs (AMD EPYC).", "PBEsol+U single point with band energies, 2 runs (16 atoms, 126 k-points, spin-polarised): 20 s (bands at 65 k-points) and 20 s (bands at 33 k-points) on 16 vCPUs (AMD EPYC).", "PBEsol+U DFPT permittivity and Born charges with their ground state (16 atoms, 72 k-points, 200-point k-mesh for the density and further k-points of its own for the field's response, spin-polarised): 3.6 min on 16 vCPUs (AMD EPYC).", "phono3py and FourPhonon, phonon Boltzmann transport with three-phonon scattering and randomly sampled four-phonon processes, after a fit of force constants to given forces (8 atoms, 1,125 three-phonon q-points): 2.7 min on 16 vCPUs (AMD EPYC).", "Together these used 14 vCPU-hours."]}}